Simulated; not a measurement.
{"molecule": "WPhCl5", "what": "The cross section and rate for the ionisation of pentachloro(phenyl)tungsten by electrons, with its polarisability, in the gas", "formula": "C6H5Cl5W", "ligands": {"Ph": "phenyl"}, "about": "Each species is calculated as one molecule in vacuum, in its lowest form found. Molecules are chosen to fill series, and some have never been made.", "series": ["The ions of WCl5X, in the gas"], "method": {"structure": "The lowest form found of the neutral, a singlet, from starts that the learned potential OrbMol-v2 proposed. It was relaxed in ωB97X-D3(BJ), in PySCF.", "cross_section": "The binary-encounter-Bethe (BEB) model of Kim and Rudd (Phys. Rev. A 50, 3954), a formula with no fitted constant, on the binding and kinetic energies of Hartree–Fock orbitals from PySCF 2.15.1. Those are in def2-TZVP. The level with the largest share (98%) of the orbital that ωB97X-D3(BJ)'s ion lacks is moved to ωB97M-V's vertical ionisation energy, as is any that lies above that, and the others keep Hartree–Fock's energies, which are often too deep. The rates depend strongly on those levels, so they're rougher than the peak. It's the total over all the ions that a collision gives, but leaves out excitation followed by autoionisation. Orbitals of like energies are listed together. Atoms beyond Ne have that basis uncontracted, and SBKJC core potentials, after Huo and Kim (Chem. Phys. Lett. 319, 576). Ionisation from those cores is left out.", "on_G₀W₀'s_levels": "The same sum, on ωB97X-D3(BJ)'s orbitals in that basis, with their binding energies from PySCF's G₀W₀ (density-fitted, by analytic continuation), and with no level moved. Each estimates a band of the photoelectron spectrum, without spin–orbit coupling, though beyond about 20 eV a real band often breaks up into satellites. Levels that DFT puts deeper than 40 eV only keep DFT's energies, and are marked so. A level's make-up is Löwdin's, in the free atoms' orbitals.", "dipole_and_polarisability": "ωB97M-V without its VV10 term, in PySCF, with all electrons in x2c-TZVPPall and diffuse functions. The polarisability is the electronic part alone, from the dipole in small static fields."}, "checks_against_measurements": ["On 1 measured peak cross section of a transition metal's compound, BEB on Hartree–Fock's levels is off by 0.30 Å² (2.0%), but that is too few to judge. BEB on G₀W₀'s levels is off by 9.7%.", "The rates, and the cross sections away from the peak, aren't checked.", "On 23 measured first photoelectron bands of transition metals' compounds (mostly closed shells), G₀W₀ is off by a mean of 0.25 eV (2.6%) and at most 0.7 eV, which passes the limit of 5% that was set beforehand. Their deeper levels aren't checked.", "On 16 measured polarisabilities (of hydrides, halides, three metallocenes and OsO4), ωB97M-V is off by a mean of 0.31 Å³ (3.6%), which passes the limit of 6% that was set beforehand, as do its trends. It had no case like this one, so this counts as unchecked."], "vertical_ionisation_energy_eV": {"ωB97M-V": 9.09, "PBE0-D3(BJ)": 8.99, "r²SCAN-D4": 8.88, "B2GP-PLYP-D3(BJ)": 9.14}, "Hartree–Fock_orbitals_[binding_eV,kinetic_eV,electrons]": [[9.6, 28.8, 4, "moved to the ionisation energy"], [11.6, 33.2, 2], [12.1, 26.5, 6], [12.7, 25.8, 4], [13.0, 23.9, 2], [13.7, 27.3, 4], [14.0, 36.4, 2], [14.3, 26.5, 2], [14.7, 23.8, 2], [15.0, 23.0, 2], [15.2, 26.4, 2], [15.7, 23.7, 4], [16.5, 32.0, 4], [16.9, 29.3, 2], [17.0, 24.8, 2], [17.6, 38.2, 2], [17.7, 33.8, 2], [19.7, 25.8, 2], [22.9, 39.1, 4], [28.1, 42.2, 4], [29.7, 16.1, 6], [30.2, 16.2, 2], [30.9, 15.3, 2], [31.8, 38.0, 2], [59.4, 50.6, 6], [100.2, 37.2, 2], [306.4, 435.9, 12]], "BEB_cross_section_Å²": {"10 eV": 0.321, "12 eV": 1.08, "15 eV": 3.92, "20 eV": 10.8, "30 eV": 20.7, "50 eV": 29.1, "70 eV": 30.8, "100 eV": 29.9, "200 eV": 23.5, "500 eV": 13.7, "1000 eV": 8.29}, "its_peak": {"eV": 74, "Å²": 30.8}, "BEB_rate_coefficient_for_Maxwellian_electrons_m³_per_s": {"kT = 2 eV": {"value": 7.2e-16, "with_the_methods'_highest_and_lowest_ionisation_energies": [7e-16, 7.9e-16]}, "kT = 3 eV": {"value": 5.8e-15, "with_the_methods'_highest_and_lowest_ionisation_energies": [5.7e-15, 6.1e-15]}, "kT = 5 eV": {"value": 3.9e-14, "with_the_methods'_highest_and_lowest_ionisation_energies": [3.9e-14, 4e-14]}, "kT = 10 eV": {"value": 2.1e-13, "with_the_methods'_highest_and_lowest_ionisation_energies": [2.1e-13, 2.1e-13]}}, "on_G₀W₀'s_levels": {"G₀W₀_levels_[binding_eV,kinetic_eV,electrons,make-up]": [[9.2, 31.4, 2, "80% C 2p"], [9.5, 30.5, 2, "95% C 2p"], [10.4, 35.0, 2, "45% Cl 3p, 41% C 2p"], [11.0, 26.8, 6, "96% Cl 3p"], [11.7, 25.6, 6, "95% Cl 3p"], [12.2, 30.2, 2, "61% Cl 3p, 27% C 2p"], [12.5, 36.2, 2, "62% C 2p, 27% H 1s"], [12.6, 26.1, 2, "47% Cl 3p, 46% C 2p"], [12.9, 27.2, 2, "86% Cl 3p"], [13.1, 24.4, 2, "68% Cl 3p, 25% C 2p"], [13.4, 24.9, 2, "72% Cl 3p"], [13.6, 28.0, 2, "52% Cl 3p, 32% C 2p"], [13.9, 24.6, 2, "43% Cl 3p, 28% C 2p"], [14.3, 28.1, 4, "46% Cl 3p, 24% W 5d"], [14.7, 32.8, 2, "69% C 2p, 23% H 1s"], [14.8, 29.8, 2, "60% Cl 3p, 30% W 5d"], [15.0, 25.8, 2, "69% Cl 3p"], [15.4, 37.5, 2, "86% C 2p"], [15.7, 33.2, 2, "32% C 2p, 31% H 1s"], [17.4, 26.0, 2, "60% C 2p, 25% H 1s"], [19.7, 39.6, 4, "52% C 2p, 30% C 2s"], [23.6, 43.1, 4, "59% C 2s, 28% C 2p"], [24.7, 16.1, 6, "94% Cl 3s"], [25.1, 16.4, 2, "86% Cl 3s"], [25.7, 17.7, 2, "68% Cl 3s"], [26.5, 36.1, 2, "63% C 2s"], [53.2, 50.5, 6, "98% W 5p", "DFT's"], [89.2, 37.5, 2, "97% W 5s", "DFT's"], [280.2, 435.4, 12, "99% C 1s", "DFT's"]], "BEB_cross_section_Å²": {"10 eV": 0.205, "12 eV": 1.51, "15 eV": 6.03, "20 eV": 14.7, "30 eV": 26.3, "50 eV": 35.1, "70 eV": 36.5, "100 eV": 35.0, "200 eV": 27.2, "500 eV": 15.6, "1000 eV": 9.4}, "its_peak": {"eV": 69, "Å²": 36.5}, "BEB_rate_coefficient_for_Maxwellian_electrons_m³_per_s": {"kT = 2 eV": 9.7e-16, "kT = 3 eV": 8e-15, "kT = 5 eV": 5.2e-14, "kT = 10 eV": 2.7e-13}, "agreement": "Its first level, at 9.24 eV, is 2% above ωB97M-V's vertical ionisation energy. Its peak is 19% above that on Hartree–Fock's levels, and its rate at kT = 3 eV is 38% above theirs."}, "in_ωB97M-V": {"dipole_moment_D": 2.67, "mean_polarisability_Å³": 30.8}, "atoms_in_ωB97X-D3(BJ)_Å": "W 0.000 0.000 0.000; C 0.178 -2.683 -1.572; C 0.389 -3.493 -2.686; C 0.379 -2.941 -3.968; C 0.157 -1.572 -4.126; C -0.055 -0.763 -3.010; C -0.035 -1.297 -1.707; H 0.185 -3.142 -0.582; H 0.557 -4.565 -2.549; H 0.536 -3.577 -4.843; H 0.140 -1.127 -5.124; H -0.234 0.303 -3.165; Cl -1.686 1.084 -1.100; Cl -1.355 -1.605 0.918; Cl 1.482 1.431 -0.946; Cl 1.803 -1.052 0.882; Cl -0.547 1.273 1.840", "run_times": ["ωB97X-D3(BJ) relaxations of a neutral species, with its vibrations, and its single points in four functionals and with spin–orbit coupling, and its ions at that structure, its Hartree–Fock orbitals and its dipole in small fields, in PySCF (17 atoms): 2,764 s on 16 vCPUs (AMD EPYC).", "ωB97X-D3(BJ) single points of a neutral and its cation, with the neutral's Hartree–Fock orbitals and G0W0 levels, in PySCF (17 atoms): 472 s on 16 vCPUs (Intel Xeon)."]}